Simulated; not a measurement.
{"formula": "Cu2ZnSiS4", "space_group": "I-42m", "property": "band gap", "method": {"name": "HSE06, without phonons or spin–orbit coupling, but for the values that name the coupling", "program": "dft", "known_error": "In our tests on 80 compounds of Cu or Ag, HSE06 missed the measured gap by 0.35 eV on average, and was usually too narrow."}, "structure": {"cell": {"a": 5.225, "c": 10.486}, "sites": [["Cu", "4d", 0, 0.5, 0.25], ["Zn", "2a", 0, 0, 0], ["Si", "2b", 0, 0, 0.5], ["S", "8i", 0.2333, 0.2333, 0.3772]], "relaxed_in": "r²SCAN", "starting_structure": "a calculated one from the Alexandria database"}, "values": {"band_gap_eV": 2.55, "gap_type": "direct", "valence_top_at": "Γ", "conduction_bottom_at": "Γ", "least_direct_gap_eV": 2.55, "band_gap_with_spin_orbit_eV": 2.53}, "measured": ["Measured on Cu2ZnSiS4 (α): band gap 3.0 eV (approximate value).", "Measured on Cu2ZnSiS4 (wurtz-stannite, Pmn21): band gap 2.99 eV (indirect, E perpendicular to c, extrapolated to 0 K).", "Measured on Cu2ZnSiS4 (orthorhombic wurtz-stannite, Pmn21): optical gap 3.25 eV (optical band edge).", "Measured on Cu2ZnSiS4 (wurtz-stannite, Pmn21): smallest direct gap 3.32 eV (300 K).", "Measured on Cu2ZnSiS4 (wurtz-stannite, Pmn21): smallest direct gap 3.39 eV (single crystal, E perpendicular to c, extrapolated to 0 K, piezoreflectance).", "Measured on Cu2ZnSiS4 (wurtz-stannite, Pmn21): smallest direct gap 3.48 eV (single crystal, E parallel to c, extrapolated to 0 K, piezoreflectance)."], "ground_state": {"method": "r²SCAN", "program": "dft", "energy_above_hull_meV_per_atom": 0, "band_gap_eV": 1.65, "magnetic_order": "none"}, "notes_on_the_results": {"notes": ["The gap with spin–orbit coupling is HSE06's, less the 0.02 eV that the coupling takes from the gap in r²SCAN on this structure."]}, "run_times": {"this_property": ["HSE06 single point with band energies (8 atoms, 75 k-points, bands at 3 k-points): 21 s on 16 vCPUs (AMD EPYC).", "r²SCAN+SOC single point with band energies (8 atoms, 75 k-points, with a search for the band edges over many further k-points): 17 s on 16 vCPUs (AMD EPYC).", "Together these used 10 vCPU-minutes.", "Of these, the runs added for a study of the band edges with spin–orbit coupling (methods run: r²SCAN+SOC) used 4.5 vCPU-minutes.", "A calculation may also rest on runs that weren't added for it."]}}